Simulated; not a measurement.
{"formula": "PmTbIn2Te4", "space_group": "P2/m", "property": "optical response and colour of a metal", "method": {"name": "r²SCAN+rVV10", "program": "our DFT code", "known_error": "In our tests on 21 metals, its reflectance near 633 nm missed the measured one by 4 percentage points in the median, but by 19 to 28 in copper, TiN and AuAl₂, and in an earlier test by 38 in VN."}, "notes": ["The spectrum is that of independent particles, without local fields or spin–orbit coupling. The free electrons' damping isn't calculated, but taken as 0.1 eV. The transitions between bands are smeared by 0.1 eV, and their lifetimes, which would smooth peaks and dips, are left out.", "A reflectance is a flat surface's at normal incidence, and the colour is that of its mirror reflection in daylight. They and ε are means over polarisations. The film is free-standing and has that mean ε, and the sunlight is AM1.5G. The sphere is far smaller than the wavelength, and a value for a range is a mean over photon energy.", "The remaining notes are on the crystal's structure and ground state.", "Pm and Tb are calculated as trivalent, with their 4f electrons held in the core, so those moments and levels are left out. Their PAW files are pslibrary's, regenerated with an added f projector that was set by agreement with VASP.", "The ground state's values with spin–orbit coupling are our DFT code's without it, plus the changes that VASP finds in r²SCAN, since our DFT code can't add it with our PAW files that hold 4f electrons in the core."], "caution": "Some of these results are doubtful; see the notes after them.", "values": {"unscreened_plasma_energy_of_free_electrons_eV": null, "polarisation_of_plasmon_and_onset": "none, as they are those of the mean ε", "lowest_plasmon_eV": null, "interband_onset_eV": 1.45, "reflectance_percent": {"450 nm": 50, "550 nm": 40, "633 nm": 37, "650 nm": 36}, "permittivity_at_633_nm": {"ε1": 16, "ε2": 2.9}, "interband_ε2": {"0.5 eV": 0.02, "0.75 eV": 0.02, "1 eV": 0.03, "1.25 eV": 0.23, "1.5 eV": 1.3, "2 eV": 3.0, "3 eV": 19, "5 eV": 11}, "colour_CIELAB": {"L*": 70, "a*": 0, "b*": -9, "C*": 9}, "sunlight_absorbed_by_an_opaque_piece_percent": 63, "daylight_through_a_10_nm_film_percent": 40, "width_of_hyperbolic_range_eV": 0.0, "absorption_of_a_small_sphere_in_water_um2_per_um3": {"400 to 700 nm": 4.5, "700 to 1350 nm": 0.4}, "mean_interband_ε2_from_800_to_2500_nm": 0.26}, "structure": {"cell": {"a": 7.65, "b": 4.414, "c": 8.414, "beta": 107.61}, "sites": [["Pm", "1a", 0, 0, 0], ["Tb", "1e", 0.5, 0.5, 0], ["In", "1f", 0, 0.5, 0.5], ["In", "1g", 0.5, 0, 0.5], ["Te", "2m", 0.2636, 0, 0.7762], ["Te", "2n", 0.2471, 0.5, 0.2268]], "relaxed_in": "r²SCAN+rVV10", "starting_structure": "a calculated one from the Alexandria database"}, "ground_state": {"method": "r²SCAN+rVV10", "program": "our DFT code", "energy_above_hull_meV_per_atom": 28, "magnetic_order_without_4f_moments": "none"}, "notes_on_the_results": {"notes": ["In this method it is a semimetal, whose few free carriers depend on how the Fermi level is smeared. Their plasma energy comes out about 0.4 eV, which is too rough to count as a value, and the plasmon gets none either.", "Up to 8 eV, the mean ε₂ of the transitions between bands has local peaks of 22 at 2.9 eV, 18 at 3.8 eV and 3.3 at 7.3 eV. It first reaches 1 at 1.45 eV.", "At 633 nm, depending on the polarisation, the reflectance runs from 36 to 38%, a contrast of 3 points by the unrounded values.", "The absorption of a small sphere of it in water has no strong, clear peak between 0.5 and 5 eV, but rises to 47 μm² per μm³ by 5 eV. The sphere's plasmon needs ε₁ near −3.5 and a small ε₂.", "From 3.98 eV to 4.32 eV, ε₁ is negative for one polarisation and positive for another, and that is the widest of several such stretches. But to count as hyperbolic it has to be larger in size than ε₂ in both, and no such range is 0.05 eV wide. Within that stretch it comes nearest at 4.04 eV, where ε is −1.3 + 22i perpendicular to the ab plane and 0.71 + 13i along b.", "The 4f electrons of Pm and Tb are held in the core, so every transition from or to them is missing.", "The remaining notes are on the crystal's structure and ground state.", "The ground state's bands, in r²SCAN+rVV10, touch or overlap only slightly, and that functional can close a real gap."]}, "run_times": {"this_property": ["Our DFT code, r²SCAN+rVV10 single point with independent-particle optics (8 atoms, 210 k-points, 105-point k-mesh for the optics, 139 bands, k·p interpolation between the k-points): 22 s on 16 vCPUs (AMD EPYC)."]}}